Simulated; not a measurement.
{"formula": "Rb7NaSi8", "space_group": "Pa-3", "property": "phonon spectrum", "method": {"name": "harmonic phonons by finite displacements in r²SCAN", "program": "The DFT code for the forces and phonopy 4.13 for the interpolation, with our own scripts for the force constants and sums", "known_error": "In our tests of r²SCAN on insulators without moments, the highest optical frequency at Γ, without any longitudinal shift, was typically 1.3% from the measured one (91 crystals) and the entropy at 298 K 1.2% (62), with nine in ten within about 6 and 4%, but one soft polar mode was 30% too low."}, "notes": ["The force constants are from frozen waves at 2 distinct wavevectors, on a superlattice that is at least 18 Å across.", "The LO–TO splitting is from Born charges and ε∞ found by perturbation theory with r²SCAN.", "The sums over the modes are given whether or not the crystal survives to each temperature, and leave out anharmonicity and thermal expansion.", "An instability between the calculated wavevectors could be missed, as could a weak one to a uniform strain.", "The Debye temperature is that of a Debye spectrum with the same mean frequency, and can lie far from the usual one, which rests on the sound waves.", "The dispersion's lines are in the reciprocal axes of the conventional cell, and run from Γ up to the wave that doubles the primitive cell. A point with * is interpolated, which is least sure for the lowest branches, and can make a real mode imaginary. At ζ = 0 the longitudinal modes have their shift for that direction. Only the lowest and the highest modes are listed, and … stands for the rest.", "The remaining notes are on the crystal's structure and ground state.", "The gap in r²SCAN is typically 20 to 30% too narrow, by our tests."], "values": {"has_imaginary_modes": false, "highest_frequency_cm-1": 489, "optical_frequencies_at_gamma_cm-1": [22, 26, 26, 26, 27, 27, 31, 31, 31, 32, 32, 32, 32, 32, 36, 36, 36, 42, 42, 42, 45, 46, 46, 46, 47, 47, 47, 48, 52, 52, 52, 52, 52, 54, 54, 57, 57, 57, 58, 58, 58, 58, 58, 60, 60, 62, 62, 62, 62, 63, 63, 63, 64, 64, 64, 65, 65, 65, 67, 67, 68, 71, 71, 71, 71, 71, 71, 73, 73, 73, 76, 76, 76, 77, 77, 77, 78, 79, 85, 85, 85, 93, 93, 93, 102, 102, 102, 104, 104, 106, 110, 110, 110, 119, 119, 119, 119, 119, 119, 120, 120, 120, 120, 120, 122, 122, 124, 124, 124, 125, 125, 125, 126, 126, 126, 128, 128, 128, 128, 128, 128, 129, 130, 130, 130, 134, 142, 142, 142, 153, 153, 153, 153, 153, 156, 156, 156, 268, 270, 270, 270, 292, 292, 292, 292, 292, 293, 293, 293, 294, 294, 294, 294, 294, 295, 295, 295, 360, 360, 360, 360, 363, 363, 363, 363, 367, 367, 367, 368, 368, 368, 368, 368, 368, 368, 368, 368, 368, 368, 368, 368, 489, 489, 489, 489, 489, 489, 489, 489], "frequencies_at_zone_boundary_cm-1": {"R": [23, 23, 23, 23, 27, 27, 27, 27, 32, 32, 32, 32, 33, 33, 33, 33, 37, 37, 37, 37, 46, 46, 46, 46, 46, 46, 46, 46, 48, 48, 48, 48, 50, 50, 50, 50, 52, 52, 52, 52, 56, 56, 56, 56, 62, 62, 62, 62, 63, 63, 63, 63, 63, 63, 63, 63, 64, 64, 64, 64, 65, 65, 65, 65, 68, 68, 68, 68, 70, 70, 70, 70, 72, 72, 72, 72, 79, 79, 79, 79, 87, 87, 87, 87, 96, 96, 96, 96, 104, 104, 104, 104, 107, 107, 107, 107, 118, 118, 118, 118, 118, 118, 118, 118, 122, 122, 122, 122, 126, 126, 126, 126, 126, 126, 126, 126, 127, 127, 127, 127, 127, 127, 127, 127, 129, 129, 129, 129, 144, 144, 144, 144, 153, 153, 153, 153, 155, 155, 155, 155, 270, 270, 270, 270, 292, 292, 292, 292, 292, 292, 292, 292, 294, 294, 294, 294, 294, 294, 294, 294, 360, 360, 360, 360, 363, 363, 363, 363, 368, 368, 368, 368, 368, 368, 368, 368, 368, 368, 368, 368, 369, 369, 369, 369, 489, 489, 489, 489, 489, 489, 489, 489]}, "dispersion_cm-1": {"(ζ, 0, 0)": {"ζ = 0": [0, 0, 0, 22, 26, 26, 26, 27, 27, 31, 31, 32, 32, 32, 32, 32, 36, 36, 36, 36, 42, 42, 42, 45, 46, 46, 46, 47, 47, 47, 48, "…", 368, 368, 368, 368, 369, 369, 369, 489, 489, 489, 489, 489, 489, 489, 489], "ζ = 1/4*": [11, 11, 20, 22, 25, 26, 26, 28, 28, 30, 31, 31, 31, 32, 32, "…", 369, 369, 369, 369, 489, 489, 489, 489, 489, 489, 489, 489], "ζ = 1/2*": [19, 19, 20, 20, 27, 27, 27, 27, 29, 29, 30, 30, 31, 31, 32, 32, 39, 39, 39, 39, 41, 41, 44, 44, 44, 44, 46, 46, 48, 48, "…", 368, 368, 369, 369, 369, 369, 489, 489, 489, 489, 489, 489, 489, 489]}, "(ζ, ζ, 0)": {"ζ = 0": [0, 0, 0, 22, 26, 26, 26, 27, 27, 31, 31, 32, 32, 32, 32, 32, 36, 36, 36, 36, 42, 42, 42, 45, 46, 46, 46, 47, 47, 47, 48, "…", 368, 368, 368, 368, 369, 369, 369, 489, 489, 489, 489, 489, 489, 489, 489], "ζ = 1/4*": [15, 15, 23, 24, 25, 26, 27, 27, 28, 29, 30, 31, 31, 32, 33, "…", 489, 489, 489, 489, 489, 489, 489, 489], "ζ = 1/2*": [22, 22, 22, 22, 26, 26, 26, 26, 31, 31, 31, 31, 33, 33, 33, 33, 38, 38, 38, 38, 42, 42, 42, 42, 47, 47, 47, 47, 48, 48, 48, 48, 51, 51, 51, 51, 54, 54, 54, 54, 56, 56, 56, 56, 60, 60, 60, 60, 62, 62, 62, 62, 64, 64, 64, 64, 64, 64, 64, 64, "…", 368, 368, 368, 368, 368, 368, 368, 368, 369, 369, 369, 369, 489, 489, 489, 489, 489, 489, 489, 489]}, "(ζ, ζ, ζ)": {"ζ = 0": [0, 0, 0, 22, 26, 26, 26, 27, 27, 31, 31, 32, 32, 32, 32, 32, 36, 36, 36, 36, 42, 42, 42, 45, 46, 46, 46, 47, 47, 47, 48, "…", 368, 368, 368, 368, 369, 369, 369, 489, 489, 489, 489, 489, 489, 489, 489], "ζ = 1/4*": [18, 18, 23, 24, 25, 25, 27, 27, 29, 29, 30, 31, 32, 32, 35, 35, 36, 38, 38, 39, 41, 43, 43, "…", 369, 489, 489, 489, 489, 489, 489, 489, 489], "ζ = 1/2": [23, 23, 23, 23, 27, 27, 27, 27, 32, 32, 32, 32, 33, 33, 33, 33, 37, 37, 37, 37, 46, 46, 46, 46, 46, 46, 46, 46, 48, 48, 48, 48, 50, 50, 50, 50, 52, 52, 52, 52, 56, 56, 56, 56, 61, 61, 61, 61, 63, 63, 63, 63, 63, 63, 63, 63, 64, 64, 64, 64, "…", 368, 368, 368, 368, 368, 368, 368, 368, 368, 368, 368, 368, 369, 369, 369, 369, 489, 489, 489, 489, 489, 489, 489, 489]}}, "density_of_states": {"bin_width_cm-1": 25, "percent_of_modes": [2, 15, 22, 6, 13, 11, 4, 0, 0, 0, 2, 8, 0, 0, 12, 0, 0, 0, 0, 4]}, "mean_frequency_cm-1": 156, "mean_frequency_by_element_cm-1": {"Rb": 62, "Na": 170, "Si": 237}, "debye_temperature_of_the_mean_frequency_K": 300, "widest_gap_cm-1": 120, "branch_groups": [{"branches": 96, "range_cm-1": [0, 110], "kinetic_energy_percent": {"Rb": 80, "Si": 15}}, {"branches": 36, "range_cm-1": [118, 144], "kinetic_energy_percent": {"Si": 82, "Rb": 18}}, {"branches": 8, "range_cm-1": [153, 156], "kinetic_energy_percent": {"Na": 50, "Si": 45}}, {"branches": 4, "range_cm-1": [268, 274], "kinetic_energy_percent": {"Na": 80, "Si": 20}}, {"branches": 16, "range_cm-1": [292, 295], "kinetic_energy_percent": {"Si": 99}}, {"branches": 24, "range_cm-1": [360, 369], "kinetic_energy_percent": {"Si": 99}}, {"branches": 8, "range_cm-1": [489, 489], "kinetic_energy_percent": {"Si": 100}}], "zero_point_energy_meV_per_atom": 29.1, "vibrational_free_energy_meV_per_atom": {"50 K": 27, "100 K": 20, "200 K": -7, "298 K": -45, "600 K": -203, "1000 K": -473}, "vibrational_entropy_J_per_K_mol_atoms": {"50 K": 8.9, "100 K": 18.9, "200 K": 32.4, "298 K": 41.4, "600 K": 58.1, "1000 K": 70.7}, "isochoric_heat_capacity_J_per_K_mol_atoms": {"50 K": 11.7, "100 K": 17.1, "200 K": 21.6, "298 K": 23.2, "600 K": 24.5, "1000 K": 24.8}, "isochoric_specific_heat_at_298_K_J_per_g_K": 0.439, "mean_on_site_force_constant_N_per_m": {"Rb": 24, "Na": 48, "Si": 123}, "rms_displacement_along_one_axis_at_298_K_Å": {"Rb": 0.203, "Na": 0.169, "Si": 0.151}, "rms_displacement_along_one_axis_at_0_K_Å": {"Rb": 0.062, "Na": 0.075, "Si": 0.064}}, "structure": {"cell": {"a": 13.074}, "sites": [["Rb", "4a", 0, 0, 0], ["Rb", "24d", 0.042, 0.2254, 0.3132], ["Na", "4b", 0.5, 0.5, 0.5], ["Si", "8c", 0.3017, 0.3017, 0.3017], ["Si", "24d", 0.0616, 0.7013, 0.9231]], "relaxed_in": "r²SCAN", "starting_structure": "a calculated one from the Materials Project"}, "ground_state": {"method": "r²SCAN", "program": "dft", "energy_above_hull_meV_per_atom": 0, "magnetic_order": "none"}, "notes_on_the_results": {"notes": ["The optical frequencies at Γ are without the shift of the longitudinal modes, which takes none above the highest.", "The zone's boundary is listed only where a wave doubles the cell. The softest mode there has 97% of its kinetic energy on Rb. Rb moves furthest."]}, "run_times": {"this_property": ["r²SCAN single point, 27 runs: from 33 s (64 atoms, 16 k-points) to 4.5 min (128 atoms, 2×2×2 k-mesh) on 16 vCPUs, summing to 47 min.", "r²SCAN DFPT permittivity and Born charges with their ground state (64 atoms, 2×2×2 k-mesh, further k-points of its own for the field's response): 2.0 min on 16 vCPUs (Intel Xeon).", "phonopy, phonon spectrum and thermal properties from given force constants (64 atoms): 15 s on 4 vCPUs (Intel Xeon).", "phonopy, phonon density of states from given force constants (64 atoms): 3 s on 4 vCPUs (AMD EPYC).", "phonopy, phonon dispersion from given force constants (64 atoms): 2 s on 4 vCPUs (AMD EPYC).", "Together these used 13 vCPU-hours."]}}